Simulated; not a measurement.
{"formula": "Sr2Ag3Al", "space_group": "Cm", "property": "Bader charges", "method": {"name": "r²SCAN, with Bader's analysis of the density", "program": "our DFT code", "known_error": "In our tests on over 100 crystals, our DFT code's and VASP's mean charges of an element differed by 0.01 e in the median, and by about 0.3 e at most, in perchlorates, where our DFT code's match a calculation with all the electrons."}, "notes": ["Sites are numbered by element in the order of the structure's list, and are given only where an element's atoms differ by 0.05 e or more.", "A Bader charge is not an oxidation state: in a salt it's usually smaller, and in an alloy it also counts how the atoms share the space.", "Our own script averages the atoms' charges, and gives any maximum of the density on a bond between two like atoms of a non-metal or metalloid to those atoms.", "Electrons between the atoms, as in an electride, count as an atom's unless the density has a maximum there."], "structure": {"cell": {"a": 11.052, "b": 4.834, "c": 7.824, "beta": 133.27}, "sites": [["Sr", "2a", 0, 0, 0], ["Sr", "2a", 0.1042, 0, 0.6074], ["Ag", "2a", 0.3757, 0, 0.564], ["Ag", "2a", 0.4041, 0, 0.205], ["Ag", "2a", 0.7127, 0, 0.0377], ["Al", "2a", 0.7243, 0, 0.4046]], "relaxed_in": "r²SCAN", "starting_structure": "a calculated one from the Alexandria database"}, "values": {"mean_charges_e": {"Sr": 1.34, "Ag": -0.97, "Al": 0.23}, "charges_of_unlike_sites_e": {"Ag1": -1.14, "Ag2": -0.89, "Ag3": -0.88}, "mean_basin_volumes_Å3": {"Sr": 20.5, "Ag": 29.9, "Al": 21.4}}, "ground_state": {"method": "r²SCAN", "program": "our DFT code", "energy_above_hull_meV_per_atom": 25, "magnetic_order": "none"}, "run_times": {"this_property": ["Our DFT code, r²SCAN single point with Bader charges (6 atoms, 576 k-points): 42 s on 4 vCPUs (AMD EPYC)."]}}